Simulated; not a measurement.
{"formula": "K2ZnSnF6", "space_group": "R-3", "property": "spin–orbit splittings at the band edges", "method": {"name": "r²SCAN with spin–orbit coupling", "program": "dft", "known_error": "In our tests on 11 semiconductors with no atom heavier than tellurium, r²SCAN's split-off energies were typically 5% under the measured ones (in Carrier and Wei, arXiv:cond-mat/0403409), while its gaps are usually too narrow, and its spin splittings have had only one test against measurement (Sakano et al., arXiv:1205.3005)."}, "notes": ["The bands, and so the gap, were made self-consistent with spin–orbit coupling, with no atom moved.", "The crystal has an inversion, which with time reversal keeps every level twofold, so no band's spins are split.", "Coordinates of k are in the reciprocal axes of the conventional cell.", "The remaining notes are on the crystal's structure and ground state.", "The gap of a halide in r²SCAN is typically 25 to 35% too narrow, by our tests."], "values": {"r²SCAN_gap_without_the_coupling_eV": 3.48, "r²SCAN_gap_with_the_coupling_eV": 3.45, "valence_top_at": "zone-boundary point k = (0, 0.5, 1)", "conduction_bottom_at": "zone-boundary point k = (0, 0, 1.5)", "valence_spin_splitting_meV": 0, "valence_spin_splitting_coefficient_α_eV_Å": 0, "conduction_spin_splitting_meV": 0, "conduction_spin_splitting_coefficient_α_eV_Å": 0}, "structure": {"cell": {"a": 6.179, "c": 14.51}, "sites": [["K", "6c", 0, 0, 0.2433], ["Zn", "3a", 0, 0, 0], ["Sn", "3b", 0, 0, 0.5], ["F", "18f", 0.0314, 0.4474, 0.747]], "relaxed_in": "r²SCAN", "starting_structure": "a calculated one from the Alexandria database"}, "ground_state": {"method": "r²SCAN", "program": "dft", "energy_above_hull_meV_per_atom": 99, "magnetic_order": "none"}, "notes_on_the_results": {"notes": ["Without the coupling, neither edge is a threefold level that lies clear of the other bands, so no split-off energy is given."]}, "run_times": {"this_property": ["r²SCAN+SOC single point with band energies (10 atoms, 4×4×4 k-mesh, with a search for the band edges over many further k-points): 5 s on 16 vCPUs (AMD EPYC)."]}}